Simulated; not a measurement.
{"formula": "Na2Ga2GeS6", "space_group": "Fdd2", "property": "an insulator's quasiparticle gap, as photoemission measures it", "method": {"name": "G₀W₀, starting from the crystal as relaxed in r²SCAN", "program": "dft", "settings": {"start": "HSE06"}, "as_run": ["G₀W₀ from HSE06, by the DFT code, on the structure that r²SCAN relaxed in the DFT code, with the screening's full dependence on frequency and without spin–orbit coupling or phonons."], "by_quantity": ["band gap, least direct gap: G₀W₀ from HSE06"], "in_general": "One step of many-body perturbation theory corrects a starting functional's band edges for screened exchange and correlation. Excitons, phonons and spin–orbit coupling, which usually lower absorption edges, are left out. Started from r²SCAN it averaged 0.1 eV above 24 simple solids' measured gaps, and started from HSE06 0.3, scattering by 0.2. From r²SCAN, shallow filled d levels left gaps too narrow, by 1.4 eV in CuCl and 0.5 in ZnO, probably partly because our basis is incomplete. The DFT code calculates the quasiparticle levels. Our own scripts extrapolate them in plane waves and k-points, interpolate the corrections onto the crystal's denser bands, and for heavy atoms may estimate spin–orbit coupling from its effect in r²SCAN."}, "notes": ["G₀W₀ from HSE06, by the DFT code, on the structure that r²SCAN relaxed in the DFT code, with the screening's full dependence on frequency and without spin–orbit coupling or phonons."], "values": {"band_gap_by_G₀W₀_from_HSE06_in_eV": 4.73, "least_direct_gap_by_G₀W₀_from_HSE06_in_eV": 4.73, "excess_of_the_least_direct_gap_over_the_band_gap_by_G₀W₀_from_HSE06_in_eV": 0}, "structure": {"cell": {"a": 12.588, "b": 22.667, "c": 7.322}, "sites": [["Na", "16b", 0.0834, 0.2049, 0], ["Ga", "16b", 0.1092, 0.1171, 0.538], ["Ge", "8a", 0, 0, 0.2536], ["S", "16b", 0.0502, 0.4251, 0.5806], ["S", "16b", 0.0643, 0.3612, 0.0689], ["S", "16b", 0.1109, 0.2735, 0.6763]], "relaxed_in": "r²SCAN", "starting_structure": "a measured one from the Crystallography Open Database"}, "notes_on_the_results": {"notes": ["Band gap by G₀W₀: 4.73 eV, direct, at Γ.", "In HSE06, G₀W₀'s two edge states lie 3.86 eV apart. With bare exact exchange in place of HSE06's exchange and correlation they would lie 10.1 eV apart, so screening takes back 5.4 eV. The quasiparticles' weights Z are 0.79 at the top and 0.82 at the bottom.", "Convergence: 15 k-points, with the screening and the empty bands cut off at 100 eV, give an unconverged 4.72 eV. Extrapolating the mesh, from 8 and 15 points, changes that by −0.01 eV. Extrapolating the basis, by runs with harder PAW files and cutoffs of up to 260 eV on a coarser mesh, from r²SCAN, and by a remainder that is fitted to higher cutoffs in small cells, changes it by +0.03 eV. The numerical error is about ±0.05 eV, mostly from the basis.", "Spin–orbit coupling changes r²SCAN's gap by under 0.02 eV."], "on_the_method": {"caveats": ["The numerical error is about ±0.05 eV, mostly from the basis."], "uncertainty_of_the_calculation": {"band gap": "0.05 eV"}}}, "run_times": {"this_calculation": ["G₀W₀@HSE06 quasiparticle energies with their ground state (22 atoms, 2×2×2 k-mesh, 1,280 bands, 100 eV screening cutoff): 1.9 min on 16 vCPUs (Intel Xeon).", "G₀W₀@HSE06 quasiparticle energies with their ground state (22 atoms, 15 k-points, 1,280 bands, 100 eV screening cutoff): 74 s on 60 vCPUs (AMD EPYC).", "G₀W₀@r²SCAN quasiparticle energies with their ground state (22 atoms, 3 k-points, 1,280 bands, 100 eV screening cutoff): 1.9 min on 4 vCPUs (Intel Xeon).", "G₀W₀@r²SCAN quasiparticle energies with their ground state, 2 runs (22 atoms, 3 k-points): 2.9 min (2,624 bands, 165 eV screening cutoff) and 3.2 min (1,386 bands, 105 eV screening cutoff) on 16 vCPUs (AMD EPYC).", "G₀W₀@r²SCAN quasiparticle energies with their ground state (22 atoms, 3 k-points, 5,083 bands, 260 eV screening cutoff): 6.1 min on 60 vCPUs (AMD EPYC).", "r²SCAN single point with band energies (22 atoms, 21 k-points, bands at 6 k-points): 17 s on 4 vCPUs (AMD EPYC).", "r²SCAN+SOC single point with band energies (22 atoms, 21 k-points, with a search for the band edges over many further k-points): 29 s on 16 vCPUs (AMD EPYC).", "Together these used 9.7 vCPU-hours."]}}